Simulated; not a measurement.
{"formula": "Rb2BeSnTe4", "space_group": "Fddd", "property": "Mössbauer parameters", "of": {"nucleus": "119Sn"}, "method": {"name": "r²SCAN+rVV10", "program": "dft", "known_error": "In our tests its isomer shifts missed 27 measured ones by 0.12 mm/s on average, and its splittings were typically a quarter off, and too large for tin(II)."}, "notes": ["The parameters are for atoms at rest. Velocities are for the γ ray of 23.87 keV. The splitting has the sign of eQVzz, for the excited level's tabulated quadrupole moment Q of −132 mb (Stone, IAEA, INDC(NDS)-0833, 2021).", "The isomer shift is against CaSnO₃ or SnO₂, from the density at the nucleus by a straight line that is fitted to the measured shifts of 27 sites. How well it ranks similar crystals hasn't been tested.", "Spin–orbit coupling is left out, which can move the gradients at and beside Sn and Te. In our tests it moved some heavy elements' by next to nothing, and Bi's in Bi₂Se₃ by over half.", "The remaining notes are on the crystal's structure and ground state.", "The gap in r²SCAN+rVV10 is typically 20 to 30% too narrow, by our tests.", "With spin–orbit coupling a gap in r²SCAN+rVV10 is usually too narrow, so it needn't be nearer the real one than the gap without."], "structure": {"origin_choice": 2, "cell": {"a": 6.578, "b": 14.525, "c": 25.321}, "sites": [["Rb", "16g", 0.125, 0.125, 0.4409], ["Be", "8a", 0.125, 0.125, 0.125], ["Sn", "8b", 0.125, 0.125, 0.625], ["Te", "32h", 0.1036, 0.2783, 0.3156]], "relaxed_in": "r²SCAN+rVV10", "starting_structure": "a calculated one from the Alexandria database"}, "values": {"sites": {"Sn": {"isomer_shift_mm_per_s": 1.73, "quadrupole_splitting_mm_per_s": 0.06, "Vzz_1e21_V_per_m2": -0.68, "asymmetry": 0.63, "Vzz_axis": "along b"}}}, "ground_state": {"method": "r²SCAN+rVV10", "program": "dft", "energy_above_hull_meV_per_atom": 69, "magnetic_order": "none"}, "notes_on_the_results": {"notes": ["By Löwdin's projections, Sn's valence shell holds 1.32 s and 2.32 p electrons, of which the p orbital along the axis of Vzz holds 0.83 electrons, and the two across it 0.75 each on average. These counts move charge from anions to cations, so they compare only between sites with like neighbours, and to about 0.03 electron. In our tests an imbalance of under 0.2 electron followed the gradient poorly. In a few test crystals an s electron was worth about +3.6 mm/s of shift, and a p electron −0.4."]}, "run_times": {"this_property": ["r²SCAN+rVV10 single point with electric field gradients (16 atoms, 81 k-points): 12 s on 16 vCPUs (Intel Xeon).", "r²SCAN+rVV10 single point (16 atoms, 81 k-points): 33 s on 16 vCPUs (Intel Xeon).", "Together these used 12 vCPU-minutes."]}}